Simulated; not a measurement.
{"step": "CH3CCH2* → CH2CCH2* + H*", "face": "ε-TaN(10-11)", "about": "Part of a network of reactions for the thermal atomic layer deposition of TaN on itself. The slab was cut from the crystal at rev-vdW-DF2's lattice (a = 5.210, c = 2.913 Å), and is 9.2 Å thick, with its lowest 58% of atoms held and N outermost. In rev-vdW-DF2 it had the lowest surface energy of 12 endings with the film's own formula, of 4 low-index faces that aren't polar, each in its smallest cell. In rev-vdW-DF2's tests of this slab with Cl, CO and an adatom, a finer k-mesh than the energies' moved an energy of adsorption by up to 0.02 eV (0.7%), a wider cell (where the site was the same) by 0.006 eV (0.3%), and more held layers by 0.03 eV (1.1%), where the percentages are of those energies' mean size. Vibrations are taken on a rigid slab, so by the reduced mass the stretch of a bond to one of its N, other than H's, can be a quarter or more too low. The film is taken to be this form of the crystal, though it may grow in another, or be amorphous.", "method": "Plane-wave PAW DFT in our DFT code. rev-vdW-DF2 made the structures and vibrations, from starts that learned potentials proposed, and r²SCAN+rVV10, optB88-vdW and RPBE are single points on those structures. optB88-vdW is close kin to rev-vdW-DF2, so their agreement shows little, and RPBE has no dispersion, so it binds large fragments too weakly. A star marks what is adsorbed. Each fragment is alone in its cell on a clean face, where a film that grows is crowded and rough. Energies are electronic, with no zero-point energy unless they say so. The slab is Ta48N48, with its lowest 56 atoms held, in a cell of 1.12 nm² by 25 Å, with a dipole correction. Its k-mesh is 2×2 shifted for structures and 3×3 shifted for energies, which are extrapolated from a Gaussian smearing of 0.2 eV. Each energy had a search for lower electronic states. rev-vdW-DF2's also tested for a magnet, and the other methods have spin only where it found one. Wavenumbers are with the slab held still, so by the reduced mass the stretch of a bond to one of its atoms is too low, by up to about half where that atom is much the lighter. Reactants and products are each at their lowest found, and apart, from runs that aren't among those timed here. Atoms count as bonded within 1.22 times the sum of their covalent radii plus 0.1 Å, and hollows of different stacking aren't told apart.", "search": "The learned potential PET-MAD began 18 scans and 40 guesses with the bonds half made, and refined the lowest, which it also tried at 24 other places. Another learned potential climbed from 32 copies of the lowest tops. DFT tried 2 of the lowest paths, and a lower one may exist. Moves between sites and conformers are taken to be faster than the step. One calculator jumped between all these structures, which is the likely cause of any warning on its trajectory's energy.", "known_errors": ["Against 15 barriers of small molecules on Ru, Rh, Ir and NiAl, derived from measurements (three are those of functionals that match molecular beams, one of them RPBE), the mean absolute error was 0.41 eV (46% of the mean size) in rev-vdW-DF2, 0.50 (55%) in r²SCAN+rVV10, 0.35 (39%) in optB88-vdW and 0.16 (18%) in RPBE. On average rev-vdW-DF2 put the 7 from the gas 0.56 eV (77%) too low, the 5 splittings on the surface 0.29 eV (31%) too low and the 3 recombinations 0.28 eV (22%) too high. In rev-vdW-DF2, 29 differences between them of over 0.2 eV (0.87 on average) were 58% off, and 86% had the right sign. So rev-vdW-DF2 missed our pass mark (0.2 eV and 25%, with differences under 50% off and 85% right in sign). RPBE met it. Trends between faces are barely tested. No measured case had a halogen, a precursor or a large ligand, or was on Mo or a silicide.", "A random 162 steps were searched again on PET-MAD alone, about three times as hard and from another seed. In rev-vdW-DF2 its top was over 0.1 eV lower (about 14% of a typical barrier) in 24, and that much higher in 11. Only 10 of the lower ones were converged saddles that lead to the products, and those were at most 0.5 eV lower.", "As a test of the program alone, VASP made r²SCAN+rVV10 single points on the same structures for 1099 steps of smaller fragments without spin. Its barriers differed from our DFT code's by a mean 0.004 eV (0.6% of their mean size), and by at most 0.03."], "outcome": "The top is a saddle that was converged on DFT's forces, with a negative curvature along its mode. DFT relaxations from its two sides gave the structures before and after it. Those could stop at 0.05 eV/Å, so either may be a shelf and no true minimum.", "top_above_the_reactants_eV": {"rev-vdW-DF2": 0.38, "r²SCAN+rVV10": 0.39, "optB88-vdW": 0.37, "RPBE": 0.37, "range": "0.02 eV, 5% of their mean size (0.02 eV without RPBE)"}, "reaction_energy_eV": {"rev-vdW-DF2": -0.84, "r²SCAN+rVV10": -0.88, "optB88-vdW": -0.86, "RPBE": -0.78, "range": "0.10 eV, 12% of their mean size (0.04 eV without RPBE)", "signs": "agree"}, "rates": {"about": "By transition-state theory, at kT/h over the highest in free energy of the top and the two sides, with no tunnelling, diffusion or count of equivalent paths. Where two fragments meet, a constant is per site, and is to be multiplied by both coverages. The adsorbate's atoms vibrate harmonically on a rigid slab, with imaginary modes and those under 50 cm⁻¹ raised to that, which understates the entropy of what is loosely bound.", "°C": [200, 300, 400], "forward": {"rev-vdW-DF2_zero_point_change_to_the_top_eV": -0.13, "rev-vdW-DF2_prefactor_over_the_top_at_300_°C_per_s": "7.3e+12", "log10_rate_constant_per_s": {"rev-vdW-DF2": [10.1, 10.7, 11.0], "r²SCAN+rVV10": [10.0, 10.5, 10.9], "optB88-vdW": [10.2, 10.7, 11.1], "RPBE": [10.2, 10.8, 11.1], "range": [0.2, 0.3, 0.2], "range_without_RPBE": [0.2, 0.2, 0.2]}}, "backward": {"rev-vdW-DF2_zero_point_change_to_the_top_eV": -0.04, "rev-vdW-DF2_prefactor_over_the_top_at_300_°C_per_s": "1.7e+13", "log10_rate_constant_per_s": {"rev-vdW-DF2": [0.6, 2.9, 4.5], "r²SCAN+rVV10": [0.0, 2.4, 4.1], "optB88-vdW": [0.5, 2.8, 4.4], "RPBE": [1.3, 3.5, 5.0], "range": [1.3, 1.1, 0.9], "range_without_RPBE": [0.6, 0.5, 0.4]}}}, "in_rev-vdW-DF2": {"apart": {"CH3CCH2*": "C to 2 Ta; H to 1 Ta (×2); C to 3 Ta; C to 1 Ta", "CH2CCH2*": "C to 1 Ta; C to 3 Ta; C to 2 Ta; H to 1 Ta", "H*": "H to 2 Ta"}, "along_the_path": {"before": {"eV_against_the_top_on_the_structures_mesh": -0.38, "parting_C5–H6_Å": 1.16, "bonded": "C to 2 Ta; H to 1 Ta (×2); C to 3 Ta; C to 1 Ta"}, "top": {"eV_against_the_top_on_the_structures_mesh": 0.0, "parting_C5–H6_Å": 1.61, "bonded": "C to 2 Ta; H to 1 Ta (×2); C to 3 Ta; C to 1 Ta"}, "after": {"eV_against_the_top_on_the_structures_mesh": -1.32, "parting_C5–H6_Å": 3.17, "bonded": "C to 2 Ta; H to 1 Ta; C to 3 Ta; C to 1 Ta; H to 2 Ta"}}, "at_the_top": {"bonds_to_the_slab_Å": {"C1–Ta(s)": [2.36, 2.38], "H3–Ta(s)": [2.16], "C4–Ta(s)": [2.21, 2.49, 2.66], "C5–Ta(s)": [2.39], "H6–Ta(s)": [1.87]}, "own_bonds_Å": {"C1–H2": 1.1, "C1–H3": 1.14, "C1–C4": 1.51, "C4–C5": 1.47, "C5–H7": 1.09, "C5–H8": 1.1}, "bader_charge_e": -1.38, "bader_charges_e": {"C1": -0.47, "H2": 0.05, "H3": -0.06, "C4": -0.59, "C5": -0.15, "H6": -0.24, "H7": 0.05, "H8": 0.04}, "work_function_eV": {"clean": 4.28, "with_it": 4.1}, "d_band_centre_of_the_bonded_atoms_when_clean_eV": 0.9, "largest_move_of_a_slab_atom_Å": 0.13, "wavenumbers_cm-1": "941i 198 217 275 306 329 439 497 541 626 849 923 961 1045 1066 1128 1156 1371 1397 1680 2539 2936 2987 3057", "structure_Å": "C1 0.00 0.00 0.86; H2 0.85 -0.23 1.53; H3 -0.50 0.88 1.38; C4 -1.00 -1.11 0.66; C5 -1.07 -2.23 1.60; H6 -0.65 -3.76 1.33; H7 -2.08 -2.55 1.89; H8 -0.39 -2.18 2.46; Ta(s) 0.86 -0.75 -1.21; Ta(s) -0.40 1.88 -0.54; Ta(s) -2.60 -0.77 -0.83; Ta(s) -0.43 -3.26 -0.45"}}, "run_times": ["a search for a fragment's poses with the learned potential PET-MAD (104 atoms): 423 s on 16 vCPUs (AMD EPYC).", "a search for a step's saddles with the learned potential PET-MAD (104 atoms): 752 s on 16 vCPUs (AMD EPYC).", "rev-vdW-DF2 search for a saddle and its ends in our DFT code, with the learned potential PET-MAD choosing the steps (104 atoms): 1,200 s on 16 vCPUs (AMD EPYC).", "rev-vdW-DF2 relaxation of a slab in our DFT code (96 atoms): 72 s on 16 vCPUs (AMD EPYC).", "rev-vdW-DF2 single point on a slab in our DFT code, with a search for lower electronic states, 3 runs (96 to 104 atoms): 51 to 1,028 s each on 16 vCPUs (Intel Xeon).", "r²SCAN+rVV10 single point on a slab in our DFT code, with a search for lower electronic states, 2 runs (96 to 104 atoms): 303 to 514 s each on 16 vCPUs (AMD EPYC, Intel Xeon).", "optB88-vdW single point on a slab in our DFT code, with a search for lower electronic states, 2 runs (96 to 104 atoms): 78 to 106 s each on 16 vCPUs (AMD EPYC).", "RPBE single point on a slab in our DFT code, with a search for lower electronic states, 2 runs (96 to 104 atoms): 131 to 153 s each on 16 vCPUs (Intel Xeon).", "searches for saddles and their ends with a learned potential, and not DFT (104 atoms): 19 s on one shared H100.", "rev-vdW-DF2 force constants of an adsorbate by finite differences in our DFT code, 2 runs (104 atoms): 729 to 1,559 s each on 16 vCPUs (AMD EPYC, Intel Xeon)."]}